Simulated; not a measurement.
{"formula": "YMg3Ir", "space_group": "P2_1/m", "property": "orbital make-up of the electronic states", "method": {"name": "r²SCAN, with Löwdin's projections of the states", "program": "our DFT code", "known_error": "In our tests on 61 crystals, our DFT code and VASP agreed within 0.05 eV on a centre and 1 point on a share nine times in ten, but another choice of orbitals often changes a share by 10 to 60% of itself, and typically moves a centre by 0.1 eV, or by 0.3 for an early metal's d and 0.7 for a metal's p."}, "notes": ["Our DFT code projects the states on free atoms' orbitals, made orthogonal by Löwdin's method, and our own script averages over energy, so counts and shares are approximate.", "A shell's centre is the mean energy of the middle 80% of its filled states, over all its element's atoms, and its marks are the means around their 10% and 90% points. Its count includes its share of the bonds, so a formally empty shell has one too.", "Energies are from the Fermi level, and states are counted down to −12 eV, or −17 for Y 4d. A shell may have gaps between its marks, so its centre is a mean and needn't be a level. Weight in a distant band can pull a mark far out, and the centre too.", "Densities of states are of both spins, and are converged to about 5%, except beside narrow peaks and in dips. Those at the Fermi level are averaged over about 0.1 eV, so beside a steep edge they take in its tail.", "The d shell of Y is wide enough to take in part of the neighbours' states, so its weight in the filled states and at the Fermi level can be too high.", "These states are calculated without spin–orbit coupling, which would split Ir 5d."], "caution": "Some of these results are doubtful; see the notes after them.", "structure": {"cell": {"a": 5.359, "b": 5.818, "c": 7.297, "beta": 105.52}, "sites": [["Y", "2e", 0.1135, 0.25, 0.4095], ["Mg", "2e", 0.0086, 0.25, 0.8901], ["Mg", "4f", 0.4872, 0.5028, 0.7897], ["Ir", "2e", 0.672, 0.25, 0.5356]], "relaxed_in": "r²SCAN", "starting_structure": "a calculated one from the Alexandria database"}, "values": {"filled_shells": {"Y 4d": {"electrons_per_atom": 2.4, "centre_eV": -2.19, "lower_mark_eV": -4.1, "upper_mark_eV": -0.4}, "Ir 5d": {"electrons_per_atom": 8.5, "centre_eV": -2.43, "lower_mark_eV": -3.5, "upper_mark_eV": -1.3}}, "states_at_the_fermi_level_per_eV_per_atom": 0.57, "mean_states_per_eV_per_atom_in_ranges_from_the_fermi_level": {"−1.5 to 0 eV": 0.51, "−0.3 to 0 eV": 0.48, "0 to 0.3 eV": 0.5, "0 to 1.5 eV": 0.45}, "shares_at_the_fermi_level_percent": {"Y 4d": 30, "Ir 5d": 13, "the rest": 57}, "states_at_the_fermi_level_per_eV_per_atom_of_its_element": {"Y 4d": 0.85, "Ir 5d": 0.37}}, "ground_state": {"method": "r²SCAN", "program": "our DFT code", "energy_above_hull_meV_per_atom": 40, "magnetic_order": "none"}, "notes_on_the_results": {"notes": ["Within 1.5 eV of the Fermi level the density of states, per eV and atom and averaged over about 0.1 eV, is highest (0.68) at −1.30 eV. Within 1.5 eV of the Fermi level it is lowest (0.38) at −0.35 eV.", "The rest of the states lies in shells that aren't named, such as most elements' outer s, or in no orbital, as between the atoms. At the Fermi level it is so large that the named shells are a poor description. Most metals' empty p shells aren't projected on, so their neighbours' counts and shares take in part of that weight."]}, "run_times": {"this_property": ["Our DFT code, r²SCAN single point with density of states (10 atoms, 210 k-points, 1,560-point k-mesh for the density of states): 39 s on 16 vCPUs (AMD EPYC)."]}}